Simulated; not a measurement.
{"formula": "Bi6ZnO7(PO4)2", "space_group": "C2", "property": "point defect", "of": {"defect": "Cl on O's site", "site": ["O", "4c", 0.0688, 0.911, 0.7099]}, "method": {"name": "r²SCAN supercell at one k-point, searched from several starting structures in PBEsol, relaxed in VASP, given its energies by single points in our DFT code, corrected for its size, and set against HSE06's band edges", "program": "VASP 6.6.1 for the supercells' structures, with our DFT code for their energies, our DFT code for the band edges and the permittivity, and pydefect 0.10.1 for the correction", "known_error": "Twenty donors' levels were 0.15 eV from measured ones on average, but the seven deeper than 0.1 eV were 0.4 off and the worst 1.4; formation energies were 0.5 eV off for Schottky and Frenkel pairs, nearly all in halides, and a like calculation of neutral oxygen vacancies was 0.8 eV off. All those tests but the oxygen vacancies' had VASP's energies for the supercells, and not our DFT code's. The cells weren't relaxed again in our DFT code, which would usually change the energies only slightly. A capture's relaxation and emission peak are more sensitive to that."}, "notes": ["Charges from +1 to −1 were calculated, in a supercell of 144 atoms whose images lie 11.2 Å apart. There, at one mean-value k-point, away from Γ, VASP relaxed 13 defect structures with PBEsol, and then, with r²SCAN, the best at each charge that the defect held. A relaxation stops, often at its first step in the second functional, once it is predicted to gain under 4 meV more in the first or 8 meV in the second, and that gain is counted. One that runs out of steps may have up to 50 meV left. The size correction (after Kumagai and Oba) uses a static permittivity of 20 to 38 by axis. Of three sites it is on the one that is lowest at a charge of +1, by 0.86 and 1.23 eV in PBEsol. Its other charges were started only there, and on another site its levels may differ. Of the 16 sites that O has, only three were calculated.", "Only the nearest neighbours are listed, so longer bonds may be left out. In such a compound of Bi, HSE06's gap may be too wide as well as too narrow, and the levels' depths err with it. The edges' error also passes into the formation energies of charged states, and of those with a shallow or localised carrier.", "The remaining notes are on the crystal's structure and ground state.", "With spin–orbit coupling a gap in r²SCAN is usually too narrow, so it needn't be nearer the real one than the gap without."], "caution": "Some of these results are doubtful; see the notes after them.", "values": {"host_band_gap_eV": 4.06, "stable_charges": [1, 0], "further_charges_may_be_stable": true, "transition_levels": [{"charges": "+1/0", "above_valence_band_eV": 3.14, "below_conduction_band_eV": 0.92, "kind": "electron localised at the defect"}], "formation_energy_with_fermi_level_at_valence_band_top_eV": {"+1": -1.11, "0": 2.02, "-1": 6.24}, "formation_energy_with_fermi_level_in_mid_gap_eV": 0.91, "growth_for_these_energies": {"favours_the_defect": "most", "chemical_potentials_from_elements_at_0_K_eV": {"Cl": -2.2, "O": -2.25}, "in_equilibrium_with": ["elemental Bi", "solid ZnO from the Materials Project", "solid BiPO₄ from the Materials Project", "solid Bi₉O₁₀(PO₄)₂Cl"]}, "unpaired_electrons": {"+1": 0, "0": 1}, "capture_of_a_carrier": {"charge_before": 0, "captures": "hole", "zero_phonon_line_eV": 3.14, "relaxation_energy_eV": 1.38, "mean_phonon_energy_meV": 36, "huang_rhys_factor": null, "classical_barrier_to_nonradiative_capture_eV": 0.56, "emission_peak_if_radiative_eV": 1.76, "emission_width_at_300_K_eV": 0.68}}, "structure": {"cell": {"a": 15.232, "b": 5.456, "c": 17.123, "beta": 104.6}, "sites": [["Bi", "4c", 0.0219, 0, 0.4039], ["Bi", "4c", 0.0278, 0.543, 0.7444], ["Bi", "4c", 0.0709, 1.0072, 0.924], ["Bi", "4c", 0.0958, 0.5032, 0.0881], ["Bi", "4c", 0.1429, 0.0201, 0.244], ["Bi", "4c", 0.2083, 0.4855, 0.3904], ["Zn", "4c", 0.1893, 0.9761, 0.77], ["P", "4c", 0.1389, 0.4371, 0.5754], ["P", "4c", 0.2163, 0.4667, 0.8979], ["O", "2a", 0, 0.26, 0], ["O", "2a", 0, 0.7502, 0], ["O", "4c", 0.0229, 0.7373, 0.1612], ["O", "4c", 0.0327, 0.2333, 0.1595], ["O", "4c", 0.0516, 0.3837, 0.6044], ["O", "4c", 0.0688, 0.911, 0.7099], ["O", "4c", 0.0924, 0.7201, 0.3375], ["O", "4c", 0.0944, 0.2102, 0.3365], ["O", "4c", 0.1409, 0.2719, 0.5026], ["O", "4c", 0.1438, 0.7087, 0.5553], ["O", "4c", 0.1754, 0.6945, 0.8462], ["O", "4c", 0.176, 0.4502, 0.9706], ["O", "4c", 0.1808, 0.2386, 0.8438], ["O", "4c", 0.1795, -0.0239, 0.0835], ["O", "4c", 0.2063, 0.4034, 0.2646], ["O", "4c", 0.2222, 0.3598, 0.6449]], "relaxed_in": "r²SCAN", "starting_structure": "a calculated one from the Materials Project"}, "ground_state": {"method": "r²SCAN", "program": "our DFT code", "energy_above_hull_meV_per_atom": 0, "magnetic_order": "none"}, "notes_on_the_results": {"notes": ["Aligned by the mean electrostatic potential, HSE06's valence-band top lies 0.60 eV below r²SCAN's, and its conduction-band bottom 0.22 eV above r²SCAN's, whose gap is 3.24 eV with the supercell's settings. These values leave out spin–orbit coupling, which narrows the ground state's gap by 0.39 eV. Unless it is said below, a deep level stays put while those edges move, so its depth changes by that edge's shift.", "The formation energies and levels are from single points in our DFT code with r²SCAN, at the same k-point, on the structures that VASP relaxed: the perfect cell's and the defect's at charges of +1 and −1, and also as the trapped electron distorts it. The elements' energies are our DFT code's too, as the chemical potentials are. The structures, the spins, the orbitals that decide which states count and the relaxation that follows a capture are VASP's. So are r²SCAN's own gap and band edges above, and the energy by which the perfect crystal traps a carrier, which therefore compares only roughly with the energies here.", "At the level (+1/0) the electron is localised on a single Bi (one with 1 Cl and 4 O neighbours). Its energy is taken from the orbital that it fills, in the distorted cell with that orbital empty, since r²SCAN would spread it out, and moves with the conduction-band bottom from r²SCAN to HSE06. It isn't known whether the defect can turn negative, since no starting structure put a second electron into the first one's distortion.", "At a charge of +1, it has 1 Zn at 2.26 Å and 2 Bi at 2.67 to 2.90 Å, where O had 1 Zn at 1.90 Å and 2 Bi at 2.14 to 2.23 Å, and lies 0.5 Å off the site. At a charge of 0 the defect has the localised electron. 58% of its orbital is on one Bi. The Bi's 4 bonds to O, of 2.12 to 2.46 Å, change by between −0.04 and +0.90 Å, and its bond to Cl, of 2.67 Å, lengthens by 0.27 Å. The Bi moves 0.66 Å relative to those neighbours.", "At a charge of −1 it or the atoms near it can rearrange, but the best such structure that was found misses being stable by 0.16 eV where it comes nearest: it has 1 Zn at 2.44 Å, 2 Bi at 2.64 to 2.92 Å and 4 O at 2.88 to 2.95 Å, where O had 1 Zn at 1.90 Å, 2 Bi at 2.14 to 2.23 Å and 3 O at 2.60 to 3.06 Å, and lies 0.4 Å off the site, and one Zn atom has moved 0.9 Å away from the defect's site.", "At a charge of 0 the defect can capture a hole from the valence-band top, which frees 3.14 eV. The atoms then move, by 10.6 amu^½ Å in mass-weighted distance, and give 1.38 eV to phonons, so the emission peaks at 1.76 eV. Of that relaxation, 0.24 eV is the correction for the cell's size, mostly for the ions' polarisation beyond it. The motion and its forces are only those within the cell. By the forces that set off that motion, the phonons' mean energy is 36 meV, and so the Huang–Rhys factor is 39. That makes the band 0.52 eV wide at half its height in the cold, and 0.68 eV at 300 K. The two states' parabolas cross 0.56 eV up, which is the classical barrier to capture without light. Any error in HSE06's gap passes into these energies. Stiff modes rule the phonons' mean energy, and far softer ones the atoms' motion, so that Huang–Rhys factor can't be trusted. The hole is taken from its band's edge, though by this method it first traps itself in this crystal, by 0.52 eV, which would lower the zero-phonon line by as much. In our tests in GaN, this method's emission peaks were 0.15 to 0.9 eV too low.", "At a charge of −1 the extra electrons spread widely from each of the search's usual starting structures that settled in PBEsol, whose conduction band lies too low. So four distorted starting structures were relaxed again at a k-point where that band lies 0.22 eV higher. The lowest structure that kept those electrons localised was relaxed in r²SCAN at the usual k-point, and kept them there too.", "Cl₂ and O₂ are taken as no richer than at 1000 K and 1 bar, and all else is at 0 K. With the Fermi level less than 1.11 eV above the valence-band top its energy is below zero, so it would form until it had pushed the Fermi level back. The supercell's shape and volume were held, and the strain around this Cl reaches its images, so the formation energies may be too high or too low.", "The remaining notes are on the crystal's structure and ground state.", "The ground state's band edges weren't searched for again with spin–orbit coupling, so its gap with that may be too wide.", "Without spin–orbit coupling, a wide gap in r²SCAN of an oxide of Bi is typically within about 10% of the measured edge of absorption."]}, "run_times": {"this_property": ["Our DFT code, r²SCAN single point, 2 runs (48 atoms): 20 s (25 k-points) and 49 s (80 k-points) on 16 vCPUs (AMD EPYC).", "Our DFT code, r²SCAN single point, 4 runs (144 atoms, 1 k-point): from 1.8 min to 4.8 min (charged cell) on 4 vCPUs (Intel Xeon), summing to 12 min.", "Our DFT code, HSE06 single point with band energies (48 atoms, 12 k-points, bands at 5 k-points): 7.1 min on 32 vCPUs (AMD EPYC).", "Our DFT code, r²SCAN single point with band energies (48 atoms, 36 k-points, bands at 4 k-points): 28 s on 16 vCPUs (AMD EPYC).", "Our DFT code, r²SCAN single point with band energies (48 atoms, 36 k-points, bands at 13 k-points): 4.6 min on 4 vCPUs (Intel Xeon).", "Our DFT code, r²SCAN DFPT Γ-point phonons, permittivity and Born charges with their ground state (48 atoms, 25 k-points, further k-points of its own for the field's response): 9.5 min on 16 vCPUs (AMD EPYC).", "pydefect, finite-size charge corrections, 19 runs: 2 to 10 s each on 4 vCPUs (AMD EPYC), summing to 79 s.", "Its runs, timed or not, include those on the perfect crystal, and any on an element, but not those behind its hull of competing phases."]}}